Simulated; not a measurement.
{"series": "Responses to fields and strains: Fluorite oxides with 4 In on cation sites and 4 Ta on cation sites, in a cell of 32 formula units, stress-free", "what_changes": "the host", "about": "These values are gathered from the members' own records, and the series may have further members that aren't given here. A pair of members is compared in the methods that have both. The methods disagree on it if two put it in opposite orders, each by more than any stated margin, and it's otherwise too close to tell if one is within that margin. Signs are counted likewise. A percentage is null where the mean size is within the margin. Agreement between methods doesn't show that they're right.", "quantities": [{"quantity": "the polar phase's mean static permittivity", "methods_and_checks": ["DFT, for one domain at 0 K, from structures that the learned potential PET-MAD proposed. Each functional has its own relaxations. Against measurements, the static permittivity of stress-free cells in r²SCAN+rVV10 had errors of −31 to +145% (8 values) in HfO2 and its alloys and −11 to +27% (6 values) in ZrO2 and its alloys."], "members": [{"member": "Hf0.5Zr0.5O2", "r²SCAN+rVV10": 23.4, "r²SCAN": 24.4, "PBEsol": 25.0, "LDA": 23.3, "HSE06": 23.8}, {"member": "HfO2", "r²SCAN+rVV10": 21.9, "r²SCAN": 22.8, "PBEsol": 23.4, "LDA": 22.0, "HSE06": 22.2}, {"member": "ZrO2", "r²SCAN+rVV10": 25.2, "r²SCAN": 26.3, "PBEsol": 26.7, "LDA": 24.7, "HSE06": 25.6}], "agreement": {"margin": 0.2, "all methods": {"on_each_member's_sign": {"agree": 3, "disagree": 0}, "on_each_pair's_order": {"agree": 3, "disagree": 0}}, "r²SCAN against r²SCAN+rVV10": {"on_each_member's_sign": {"agree": 3, "disagree": 0}, "on_each_pair's_order": {"agree": 3, "disagree": 0}, "mean_difference": 1.0, "mean_absolute_difference_as_percent_of_the_mean_size": 4.3, "mean_absolute_difference_in_changes_between_members_as_percent_of_their_mean_size": 6.1}, "PBEsol against r²SCAN+rVV10": {"on_each_member's_sign": {"agree": 3, "disagree": 0}, "on_each_pair's_order": {"agree": 3, "disagree": 0}, "mean_difference": 1.53, "mean_absolute_difference_as_percent_of_the_mean_size": 6.5, "mean_absolute_difference_in_changes_between_members_as_percent_of_their_mean_size": 3.0}, "LDA against r²SCAN+rVV10": {"on_each_member's_sign": {"agree": 3, "disagree": 0}, "on_each_pair's_order": {"agree": 3, "disagree": 0}, "mean_difference": -0.167, "mean_absolute_difference_as_percent_of_the_mean_size": 1.0, "mean_absolute_difference_in_changes_between_members_as_percent_of_their_mean_size": 18.2}, "HSE06 against r²SCAN+rVV10": {"on_each_member's_sign": {"agree": 3, "disagree": 0}, "on_each_pair's_order": {"agree": 3, "disagree": 0}, "mean_difference": 0.367, "mean_absolute_difference_as_percent_of_the_mean_size": 1.6, "mean_absolute_difference_in_changes_between_members_as_percent_of_their_mean_size": 3.0}}}, {"quantity": "the polar phase's e33, in C/m²", "methods_and_checks": ["DFT, for one domain at 0 K, from structures that the learned potential PET-MAD proposed. Each functional has its own relaxations. Signs are for an axis along the polarisation, as counted from the fluorite structure. This quantity wasn't checked against measurements in HfO2 or ZrO2."], "members": [{"member": "Hf0.5Zr0.5O2", "r²SCAN+rVV10": -1.69, "r²SCAN": -1.66, "PBEsol": -1.62, "LDA": -1.73, "HSE06": -1.72}, {"member": "HfO2", "r²SCAN+rVV10": -1.53, "r²SCAN": -1.51, "PBEsol": -1.49, "LDA": -1.58, "HSE06": -1.6}, {"member": "ZrO2", "r²SCAN+rVV10": -1.83, "r²SCAN": -1.8, "PBEsol": -1.73, "LDA": -1.87, "HSE06": -1.83}], "agreement": {"margin": 0.015, "all methods": {"on_each_member's_sign": {"agree": 3, "disagree": 0}, "on_each_pair's_order": {"agree": 3, "disagree": 0}}, "r²SCAN against r²SCAN+rVV10": {"on_each_member's_sign": {"agree": 3, "disagree": 0}, "on_each_pair's_order": {"agree": 3, "disagree": 0}, "mean_difference": 0.0267, "mean_absolute_difference_as_percent_of_the_mean_size": 1.6, "mean_absolute_difference_in_changes_between_members_as_percent_of_their_mean_size": 3.3}, "PBEsol against r²SCAN+rVV10": {"on_each_member's_sign": {"agree": 3, "disagree": 0}, "on_each_pair's_order": {"agree": 3, "disagree": 0}, "mean_difference": 0.07, "mean_absolute_difference_as_percent_of_the_mean_size": 4.2, "mean_absolute_difference_in_changes_between_members_as_percent_of_their_mean_size": 20.0}, "LDA against r²SCAN+rVV10": {"on_each_member's_sign": {"agree": 3, "disagree": 0}, "on_each_pair's_order": {"agree": 3, "disagree": 0}, "mean_difference": -0.0433, "mean_absolute_difference_as_percent_of_the_mean_size": 2.6, "mean_absolute_difference_in_changes_between_members_as_percent_of_their_mean_size": 3.3}, "HSE06 against r²SCAN+rVV10": {"on_each_member's_sign": {"agree": 3, "disagree": 0}, "on_each_pair's_order": {"agree": 3, "disagree": 0}, "mean_difference": -0.0333, "mean_absolute_difference_as_percent_of_the_mean_size": 2.0, "mean_absolute_difference_in_changes_between_members_as_percent_of_their_mean_size": 23.3}}}, {"quantity": "the polar phase's d33 with its plane clamped, in pm/V", "methods_and_checks": ["DFT, for one domain at 0 K, from structures that the learned potential PET-MAD proposed. Each functional has its own relaxations. Signs are for an axis along the polarisation, as counted from the fluorite structure. This quantity wasn't checked against measurements in HfO2 or ZrO2."], "members": [{"member": "Hf0.5Zr0.5O2", "r²SCAN+rVV10": -4.54, "r²SCAN": -4.47, "PBEsol": -4.55, "LDA": -4.68, "HSE06": -4.55}, {"member": "HfO2", "r²SCAN+rVV10": -3.96, "r²SCAN": -3.91, "PBEsol": -4.06, "LDA": -4.11, "HSE06": -4.13}, {"member": "ZrO2", "r²SCAN+rVV10": -5.11, "r²SCAN": -5.01, "PBEsol": -5.01, "LDA": -5.23, "HSE06": -4.98}], "agreement": {"margin": 0.05, "all methods": {"on_each_member's_sign": {"agree": 3, "disagree": 0}, "on_each_pair's_order": {"agree": 3, "disagree": 0}}, "r²SCAN against r²SCAN+rVV10": {"on_each_member's_sign": {"agree": 3, "disagree": 0}, "on_each_pair's_order": {"agree": 3, "disagree": 0}, "mean_difference": 0.0733, "mean_absolute_difference_as_percent_of_the_mean_size": 1.6, "mean_absolute_difference_in_changes_between_members_as_percent_of_their_mean_size": 4.3}, "PBEsol against r²SCAN+rVV10": {"on_each_member's_sign": {"agree": 3, "disagree": 0}, "on_each_pair's_order": {"agree": 3, "disagree": 0}, "mean_difference": -0.00333, "mean_absolute_difference_as_percent_of_the_mean_size": 1.5, "mean_absolute_difference_in_changes_between_members_as_percent_of_their_mean_size": 17.4}, "LDA against r²SCAN+rVV10": {"on_each_member's_sign": {"agree": 3, "disagree": 0}, "on_each_pair's_order": {"agree": 3, "disagree": 0}, "mean_difference": -0.137, "mean_absolute_difference_as_percent_of_the_mean_size": 3.0, "mean_absolute_difference_in_changes_between_members_as_percent_of_their_mean_size": 2.6}, "HSE06 against r²SCAN+rVV10": {"on_each_member's_sign": {"agree": 3, "disagree": 0}, "on_each_pair's_order": {"agree": 3, "disagree": 0}, "mean_difference": -0.0167, "mean_absolute_difference_as_percent_of_the_mean_size": 2.3, "mean_absolute_difference_in_changes_between_members_as_percent_of_their_mean_size": 26.1}}}, {"quantity": "the tetragonal phase's mean static permittivity", "methods_and_checks": ["DFT, for one domain at 0 K, from structures that the learned potential PET-MAD proposed. Each functional has its own relaxations. Against measurements, the static permittivity of stress-free cells in r²SCAN+rVV10 had errors of −31 to +145% (8 values) in HfO2 and its alloys and −11 to +27% (6 values) in ZrO2 and its alloys."], "members": [{"member": "Hf0.5Zr0.5O2", "note": "In every method the tetragonal cell has distorted with the cell's own period, and only 54 to 75% of the Hf and Zr that could have eight bonds keep them. That can halve its permittivity. The tetragonal phase's ions don't respond linearly to fields of ±1 MV/cm in r²SCAN+rVV10, so its linear values may hold only for much smaller ones.", "r²SCAN+rVV10": 59.9, "r²SCAN": 54.4, "PBEsol": 65.9, "LDA": 46.9}, {"member": "HfO2", "note": "In every method the tetragonal cell has distorted with the cell's own period, and only 33 to 62% of the Hf and Zr that could have eight bonds keep them. That can halve its permittivity.", "r²SCAN+rVV10": 54.9, "r²SCAN": 57.3, "PBEsol": 60.8, "LDA": 39.5}, {"member": "ZrO2", "note": "In r²SCAN and HSE06 the tetragonal cell has distorted with the cell's own period, and only 62 to 67% of the Hf and Zr that could have eight bonds keep them. That can halve its permittivity. The other methods are in a less distorted form.", "r²SCAN+rVV10": 55.8, "r²SCAN": 57.6, "PBEsol": 58.8, "LDA": 50.9, "HSE06": 47.9}], "agreement": {"margin": 0.5, "all methods": {"on_each_member's_sign": {"agree": 3, "disagree": 0}, "on_each_pair's_order": {"agree": 0, "disagree": 3}}, "r²SCAN against r²SCAN+rVV10": {"on_each_member's_sign": {"agree": 3, "disagree": 0}, "on_each_pair's_order": {"agree": 0, "disagree": 2, "too_close_to_tell": 1}, "mean_difference": -0.433, "mean_absolute_difference_as_percent_of_the_mean_size": 5.7, "mean_absolute_difference_in_changes_between_members_as_percent_of_their_mean_size": 158.0}, "PBEsol against r²SCAN+rVV10": {"on_each_member's_sign": {"agree": 3, "disagree": 0}, "on_each_pair's_order": {"agree": 2, "disagree": 1}, "mean_difference": 4.97, "mean_absolute_difference_as_percent_of_the_mean_size": 8.7, "mean_absolute_difference_in_changes_between_members_as_percent_of_their_mean_size": 60.0}, "LDA against r²SCAN+rVV10": {"on_each_member's_sign": {"agree": 3, "disagree": 0}, "on_each_pair's_order": {"agree": 2, "disagree": 1}, "mean_difference": -11.1, "mean_absolute_difference_as_percent_of_the_mean_size": 19.5, "mean_absolute_difference_in_changes_between_members_as_percent_of_their_mean_size": 210.0}}}, {"quantity": "the monoclinic phase's mean static permittivity", "methods_and_checks": ["DFT, for one domain at 0 K, from structures that the learned potential PET-MAD proposed. Each functional has its own relaxations. Against measurements, the static permittivity of stress-free cells in r²SCAN+rVV10 had errors of −31 to +145% (8 values) in HfO2 and its alloys and −11 to +27% (6 values) in ZrO2 and its alloys."], "members": [{"member": "Hf0.5Zr0.5O2", "r²SCAN+rVV10": 19.2, "r²SCAN": 19.6, "PBEsol": 20.2, "LDA": 19.2, "HSE06": 19.0}, {"member": "HfO2", "r²SCAN+rVV10": 18.2, "r²SCAN": 18.6, "PBEsol": 19.3, "LDA": 18.4, "HSE06": 18.1}, {"member": "ZrO2", "r²SCAN+rVV10": 20.2, "r²SCAN": 20.6, "PBEsol": 21.2, "LDA": 20.0, "HSE06": 19.9}], "agreement": {"margin": 0.2, "all methods": {"on_each_member's_sign": {"agree": 3, "disagree": 0}, "on_each_pair's_order": {"agree": 3, "disagree": 0}}, "r²SCAN against r²SCAN+rVV10": {"on_each_member's_sign": {"agree": 3, "disagree": 0}, "on_each_pair's_order": {"agree": 3, "disagree": 0}, "mean_difference": 0.4, "mean_absolute_difference_as_percent_of_the_mean_size": 2.1, "mean_absolute_difference_in_changes_between_members_as_percent_of_their_mean_size": 0.0}, "PBEsol against r²SCAN+rVV10": {"on_each_member's_sign": {"agree": 3, "disagree": 0}, "on_each_pair's_order": {"agree": 3, "disagree": 0}, "mean_difference": 1.03, "mean_absolute_difference_as_percent_of_the_mean_size": 5.4, "mean_absolute_difference_in_changes_between_members_as_percent_of_their_mean_size": 5.0}, "LDA against r²SCAN+rVV10": {"on_each_member's_sign": {"agree": 3, "disagree": 0}, "on_each_pair's_order": {"agree": 3, "disagree": 0}, "mean_difference": 0.0, "mean_absolute_difference_as_percent_of_the_mean_size": 0.7, "mean_absolute_difference_in_changes_between_members_as_percent_of_their_mean_size": 20.0}, "HSE06 against r²SCAN+rVV10": {"on_each_member's_sign": {"agree": 3, "disagree": 0}, "on_each_pair's_order": {"agree": 3, "disagree": 0}, "mean_difference": -0.2, "mean_absolute_difference_as_percent_of_the_mean_size": 1.0, "mean_absolute_difference_in_changes_between_members_as_percent_of_their_mean_size": 10.0}}}]}